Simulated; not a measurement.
{"material": "amorphous Be₀.₆Si₀.₄O₁.₄ on GaN", "family": "amorphous insulators on GaN and silicon carbide", "design": {"channel": "GaN", "host": "Be", "guest": "Si", "share": 0.4, "nitrogen": 0}, "what": "one periodic stack of amorphous Be₀.₆Si₀.₄O₁.₄ and GaN(0001), with two interfaces", "formula": "Be34Ga120H18N120O89Si23", "method": "Quenched from the melt with the learned potential PET-MAD, and partly relaxed in r²SCAN with the channel's inner planes held. The barriers use this stack's line-up, HSE06 edges for the channel, and dielectric-dependent PBE0 edges for the vibrating glass. The channel is two mirrored halves, whose backs are capped with hydrogen and face each other across a gap.", "check_against_measurements": {"summary": "Barriers for holes were compared with 18 photoemission values from three groups, mostly of simple oxides on GaN. A change of insulator within one group's values was 0.63 eV off, against 1.03 eV for predicting no change, but among the metal oxides alone it was hardly better than predicting no change. Barriers for electrons failed the same check (1.6 eV off, no better than no change), and oxynitrides, the interface's own dipole and the other properties are unchecked.", "properties": {"barrier for holes": {"bar": "missed, with an error in a change of 0.63 eV, where 0.5 was allowed and predicting no change gives 1.03", "least_change_taken_as_resolved": "0.65 eV"}}, "failed": {"barrier for electrons": "an error in a change of 1.63 eV, against a bar of 0.50 and 1.60 for predicting no change"}}, "known_limit": "Against 12 measured cases on GaN and SiC, ten of this method's conduction edges were within about 0.8 eV, as often high as low. MgO's was about 3 eV too low, and that of an oxide of Al and Ti 1.5 eV too high. So a change in the barrier for electrons between insulators was no better than predicting none.", "caveats": ["By our own rule, a cell is partly crystallised if its cations' strongest Bragg peak is over half a perfect crystal's. Glassy ones have 0.15 to 0.4 of it, and some lie between.", "The hybrid's gaps of these glasses can miss those of real films by about 2 eV either way. Silica's is 9.9 eV against a measured 8.9 (Afanas'ev and Stesmans, 2000), and MgO's barriers on GaN are 2.3 eV for holes and 0.1 for electrons, against a measured 1.2 and 2.8 (Supardan and colleagues, 2019)."], "quench_ps": 13.8, "partly_crystallised": false, "strongest_bragg_peak_of_the_cations": 0.193, "barriers_ev": {"electrons": 4.435, "holes": 1.089}, "r2scan_gap_at_one_k_point_ev": 1.549, "largest_force_left_ev_angstrom": 0.058, "structure_from_learned_potential": {"lattice_angstrom": [[9.567, 5.524, 0.0], [-9.567, 5.524, 0.0], [0.0, 0.0, 46.677]], "sites_fractional": [["Ga", 0.0067, 0.5087, 0.603], ["Ga", 0.1697, 0.8353, 0.5994], ["Ga", 0.9876, 0.9926, 0.6001], ["Ga", 0.1633, 0.3308, 0.599], ["Ga", 0.3345, 0.6704, 0.6003], ["Ga", 0.3366, 0.1659, 0.6007], ["Ga", 0.4862, 0.4917, 0.6035], ["Ga", 0.6911, 0.8403, 0.6017], ["Ga", 0.5098, 0.996, 0.6012], ["Ga", 0.6659, 0.3383, 0.5996], ["Ga", 0.8376, 0.6675, 0.6008], ["Ga", 0.8334, 0.1719, 0.5989], ["N", 0.1679, 0.6694, 0.5866], ["N", 0.3438, 0.0013, 0.5876], ["N", 0.1637, 0.161, 0.5886], ["N", 0.3284, 0.5005, 0.587], ["N", 0.5122, 0.832, 0.5881], ["N", 0.4958, 0.3344, 0.5869], ["N", 0.6615, 0.6591, 0.5896], ["N", 0.8341, 0.0113, 0.5844], ["N", 0.6653, 0.1689, 0.5877], ["N", 0.8379, 0.5005, 0.5876], ["N", 0.0039, 0.836, 0.5859], ["N", 0.9993, 0.3375, 0.5871], ["Ga", 0.1661, 0.6663, 0.5452], ["Ga", 0.3351, 0.0002, 0.5455], ["Ga", 0.1659, 0.1652, 0.5457], ["Ga", 0.3334, 0.5006, 0.5453], ["Ga", 0.5021, 0.8332, 0.5458], ["Ga", 0.4991, 0.3339, 0.5454], ["Ga", 0.6653, 0.6651, 0.5465], ["Ga", 0.833, 0.001, 0.5439], ["Ga", 0.6661, 0.1666, 0.5453], ["Ga", 0.835, 0.5005, 0.5457], ["Ga", 0.0006, 0.8337, 0.5449], ["Ga", 0.9997, 0.3344, 0.5453], ["N", 0.0, 0.5, 0.5317], ["N", 0.1667, 0.8333, 0.5317], ["N", 0.0, 0.0, 0.5317], ["N", 0.1667, 0.3333, 0.5317], ["N", 0.3333, 0.6667, 0.5317], ["N", 0.3333, 0.1667, 0.5317], ["N", 0.5, 0.5, 0.5317], ["N", 0.6667, 0.8333, 0.5317], ["N", 0.5, 0.0, 0.5317], ["N", 0.6667, 0.3333, 0.5317], ["N", 0.8333, 0.6667, 0.5317], ["N", 0.8333, 0.1667, 0.5317], ["Ga", 0.0, 0.5, 0.4898], ["Ga", 0.1667, 0.8333, 0.4898], ["Ga", 0.0, 0.0, 0.4898], ["Ga", 0.1667, 0.3333, 0.4898], ["Ga", 0.3333, 0.6667, 0.4898], ["Ga", 0.3333, 0.1667, 0.4898], ["Ga", 0.5, 0.5, 0.4898], ["Ga", 0.6667, 0.8333, 0.4898], ["Ga", 0.5, 0.0, 0.4898], ["Ga", 0.6667, 0.3333, 0.4898], ["Ga", 0.8333, 0.6667, 0.4898], ["Ga", 0.8333, 0.1667, 0.4898], ["N", 0.1667, 0.6667, 0.4761], ["N", 0.3333, 1.0, 0.4761], ["N", 0.1667, 0.1667, 0.4761], ["N", 0.3333, 0.5, 0.4761], ["N", 0.5, 0.8333, 0.4761], ["N", 0.5, 0.3333, 0.4761], ["N", 0.6667, 0.6667, 0.4761], ["N", 0.8333, 1.0, 0.4761], ["N", 0.6667, 0.1667, 0.4761], ["N", 0.8333, 0.5, 0.4761], ["N", 0.0, 0.8333, 0.4761], ["N", 1.0, 0.3333, 0.4761], ["Ga", 0.1667, 0.6667, 0.4342], ["Ga", 0.3333, 1.0, 0.4342], ["Ga", 0.1667, 0.1667, 0.4342], ["Ga", 0.3333, 0.5, 0.4342], ["Ga", 0.5, 0.8333, 0.4342], ["Ga", 0.5, 0.3333, 0.4342], ["Ga", 0.6667, 0.6667, 0.4342], ["Ga", 0.8333, 1.0, 0.4342], ["Ga", 0.6667, 0.1667, 0.4342], ["Ga", 0.8333, 0.5, 0.4342], ["Ga", 0.0, 0.8333, 0.4342], ["Ga", 1.0, 0.3333, 0.4342], ["N", 0.0, 0.5, 0.4205], ["N", 0.1667, 0.8333, 0.4205], ["N", 0.0, 0.0, 0.4205], ["N", 0.1667, 0.3333, 0.4205], ["N", 0.3333, 0.6667, 0.4205], ["N", 0.3333, 0.1667, 0.4205], ["N", 0.5, 0.5, 0.4205], ["N", 0.6667, 0.8333, 0.4205], ["N", 0.5, 0.0, 0.4205], ["N", 0.6667, 0.3333, 0.4205], ["N", 0.8333, 0.6667, 0.4205], ["N", 0.8333, 0.1667, 0.4205], ["Ga", 0.0, 0.5, 0.3785], ["Ga", 0.1667, 0.8333, 0.3785], ["Ga", 0.0, 0.0, 0.3785], ["Ga", 0.1667, 0.3333, 0.3785], ["Ga", 0.3333, 0.6667, 0.3785], ["Ga", 0.3333, 0.1667, 0.3785], ["Ga", 0.5, 0.5, 0.3785], ["Ga", 0.6667, 0.8333, 0.3785], ["Ga", 0.5, 0.0, 0.3785], ["Ga", 0.6667, 0.3333, 0.3785], ["Ga", 0.8333, 0.6667, 0.3785], ["Ga", 0.8333, 0.1667, 0.3785], ["N", 0.1667, 0.6667, 0.3648], ["N", 0.3333, 1.0, 0.3648], ["N", 0.1667, 0.1667, 0.3648], ["N", 0.3333, 0.5, 0.3648], ["N", 0.5, 0.8333, 0.3648], ["N", 0.5, 0.3333, 0.3648], ["N", 0.6667, 0.6667, 0.3648], ["N", 0.8333, 1.0, 0.3648], ["N", 0.6667, 0.1667, 0.3648], ["N", 0.8333, 0.5, 0.3648], ["N", 0.0, 0.8333, 0.3648], ["N", 1.0, 0.3333, 0.3648], ["H", 0.3333, 1.0, 0.343], ["H", 0.1667, 0.1667, 0.343], ["H", 0.3333, 0.5, 0.343], ["H", 0.5, 0.8333, 0.343], ["H", 0.6667, 0.6667, 0.343], ["H", 0.6667, 0.1667, 0.343], ["H", 0.8333, 0.5, 0.343], ["H", 0.0, 0.8333, 0.343], ["H", 1.0, 0.3333, 0.343], ["Ga", 0.9951, 0.4957, 0.001], ["Ga", 0.1815, 0.8332, 0.0018], ["Ga", 0.0092, 0.0031, 0.0004], ["Ga", 0.1657, 0.3305, 0.0021], ["Ga", 0.3351, 0.6656, 0.0001], ["Ga", 0.3463, 0.1696, 0.0011], ["Ga", 0.5044, 0.5075, 0.0012], ["Ga", 0.6723, 0.8353, 0.0017], ["Ga", 0.483, 0.0023, 0.9969], ["Ga", 0.6613, 0.3289, 0.9976], ["Ga", 0.8331, 0.6622, 0.0014], ["Ga", 0.8293, 0.1604, 0.9992], ["N", 0.1651, 0.6591, 0.014], ["N", 0.3299, 0.0017, 0.0173], ["N", 0.1751, 0.1659, 0.0137], ["N", 0.3341, 0.4998, 0.014], ["N", 0.5037, 0.8374, 0.0116], ["N", 0.5046, 0.343, 0.0139], ["N", 0.671, 0.6697, 0.0152], ["N", 0.8407, 0.0004, 0.0143], ["N", 0.6624, 0.1617, 0.0117], ["N", 0.8295, 0.4953, 0.0144], ["N", 0.0065, 0.8314, 0.0109], ["N", 0.9949, 0.3286, 0.0134], ["Ga", 0.1663, 0.6652, 0.056], ["Ga", 0.3339, 0.0006, 0.0573], ["Ga", 0.1685, 0.1662, 0.0559], ["Ga", 0.3339, 0.5004, 0.0559], ["Ga", 0.5005, 0.835, 0.0547], ["Ga", 0.5013, 0.3348, 0.0557], ["Ga", 0.667, 0.6669, 0.0565], ["Ga", 0.8344, 0.0006, 0.056], ["Ga", 0.6655, 0.1658, 0.0544], ["Ga", 0.8321, 0.4984, 0.0557], ["Ga", 0.0012, 0.8333, 0.0552], ["Ga", 0.9985, 0.3324, 0.0556], ["N", 0.0, 0.5, 0.0694], ["N", 0.1667, 0.8333, 0.0694], ["N", 0.0, 0.0, 0.0694], ["N", 0.1667, 0.3333, 0.0694], ["N", 0.3333, 0.6667, 0.0694], ["N", 0.3333, 0.1667, 0.0694], ["N", 0.5, 0.5, 0.0694], ["N", 0.6667, 0.8333, 0.0694], ["N", 0.5, 0.0, 0.0694], ["N", 0.6667, 0.3333, 0.0694], ["N", 0.8333, 0.6667, 0.0694], ["N", 0.8333, 0.1667, 0.0694], ["Ga", 0.0, 0.5, 0.1113], ["Ga", 0.1667, 0.8333, 0.1113], ["Ga", 0.0, 0.0, 0.1113], ["Ga", 0.1667, 0.3333, 0.1113], ["Ga", 0.3333, 0.6667, 0.1113], ["Ga", 0.3333, 0.1667, 0.1113], ["Ga", 0.5, 0.5, 0.1113], ["Ga", 0.6667, 0.8333, 0.1113], ["Ga", 0.5, 0.0, 0.1113], ["Ga", 0.6667, 0.3333, 0.1113], ["Ga", 0.8333, 0.6667, 0.1113], ["Ga", 0.8333, 0.1667, 0.1113], ["N", 0.1667, 0.6667, 0.125], ["N", 0.3333, 1.0, 0.125], ["N", 0.1667, 0.1667, 0.125], ["N", 0.3333, 0.5, 0.125], ["N", 0.5, 0.8333, 0.125], ["N", 0.5, 0.3333, 0.125], ["N", 0.6667, 0.6667, 0.125], ["N", 0.8333, 1.0, 0.125], ["N", 0.6667, 0.1667, 0.125], ["N", 0.8333, 0.5, 0.125], ["N", 0.0, 0.8333, 0.125], ["N", 1.0, 0.3333, 0.125], ["Ga", 0.1667, 0.6667, 0.1669], ["Ga", 0.3333, 1.0, 0.1669], ["Ga", 0.1667, 0.1667, 0.1669], ["Ga", 0.3333, 0.5, 0.1669], ["Ga", 0.5, 0.8333, 0.1669], ["Ga", 0.5, 0.3333, 0.1669], ["Ga", 0.6667, 0.6667, 0.1669], ["Ga", 0.8333, 1.0, 0.1669], ["Ga", 0.6667, 0.1667, 0.1669], ["Ga", 0.8333, 0.5, 0.1669], ["Ga", 0.0, 0.8333, 0.1669], ["Ga", 1.0, 0.3333, 0.1669], ["N", 0.0, 0.5, 0.1806], ["N", 0.1667, 0.8333, 0.1806], ["N", 0.0, 0.0, 0.1806], ["N", 0.1667, 0.3333, 0.1806], ["N", 0.3333, 0.6667, 0.1806], ["N", 0.3333, 0.1667, 0.1806], ["N", 0.5, 0.5, 0.1806], ["N", 0.6667, 0.8333, 0.1806], ["N", 0.5, 0.0, 0.1806], ["N", 0.6667, 0.3333, 0.1806], ["N", 0.8333, 0.6667, 0.1806], ["N", 0.8333, 0.1667, 0.1806], ["Ga", 0.0, 0.5, 0.2226], ["Ga", 0.1667, 0.8333, 0.2226], ["Ga", 0.0, 0.0, 0.2226], ["Ga", 0.1667, 0.3333, 0.2226], ["Ga", 0.3333, 0.6667, 0.2226], ["Ga", 0.3333, 0.1667, 0.2226], ["Ga", 0.5, 0.5, 0.2226], ["Ga", 0.6667, 0.8333, 0.2226], ["Ga", 0.5, 0.0, 0.2226], ["Ga", 0.6667, 0.3333, 0.2226], ["Ga", 0.8333, 0.6667, 0.2226], ["Ga", 0.8333, 0.1667, 0.2226], ["N", 0.1667, 0.6667, 0.2363], ["N", 0.3333, 1.0, 0.2363], ["N", 0.1667, 0.1667, 0.2363], ["N", 0.3333, 0.5, 0.2363], ["N", 0.5, 0.8333, 0.2363], ["N", 0.5, 0.3333, 0.2363], ["N", 0.6667, 0.6667, 0.2363], ["N", 0.8333, 1.0, 0.2363], ["N", 0.6667, 0.1667, 0.2363], ["N", 0.8333, 0.5, 0.2363], ["N", 0.0, 0.8333, 0.2363], ["N", 1.0, 0.3333, 0.2363], ["H", 0.3333, 1.0, 0.2581], ["H", 0.1667, 0.1667, 0.2581], ["H", 0.3333, 0.5, 0.2581], ["H", 0.5, 0.8333, 0.2581], ["H", 0.6667, 0.6667, 0.2581], ["H", 0.6667, 0.1667, 0.2581], ["H", 0.8333, 0.5, 0.2581], ["H", 0.0, 0.8333, 0.2581], ["H", 1.0, 0.3333, 0.2581], ["O", 0.2561, 0.9247, 0.8037], ["Be", 0.3116, 0.985, 0.716], ["Be", 0.7446, 0.1152, 0.9331], ["Si", 0.7358, 0.7272, 0.7387], ["O", 0.8953, 0.5457, 0.9169], ["O", 0.7087, 0.8441, 0.7239], ["O", 0.9225, 0.9859, 0.8749], ["Be", 0.3718, 0.8858, 0.7985], ["Be", 0.9906, 0.4847, 0.7469], ["O", 0.899, 0.7874, 0.7459], ["O", 0.7101, 0.5868, 0.7185], ["O", 0.2597, 0.3018, 0.8278], ["O", 0.8777, 0.6824, 0.6381], ["O", 0.335, 0.7063, 0.6383], ["Be", 0.3701, 0.3133, 0.8079], ["Si", 0.8851, 0.573, 0.881], ["Be", 0.3899, 0.6049, 0.6991], ["O", 0.1541, 0.3122, 0.9641], ["O", 0.0624, 0.2091, 0.9133], ["Be", 0.3829, 0.539, 0.9448], ["Si", 0.0385, 0.5502, 0.93], ["O", 0.505, 0.9593, 0.8209], ["Be", 0.9977, 0.339, 0.6446], ["O", 0.6748, 0.0825, 0.7382], ["O", 0.4241, 0.9427, 0.7108], ["O", 0.6875, 0.6811, 0.914], ["Si", 0.2094, 0.9853, 0.6553], ["O", 0.294, 0.8778, 0.8573], ["Be", 0.3694, 0.4309, 0.7402], ["Be", 0.3752, 0.3259, 0.9115], ["O", 0.1354, 0.5447, 0.759], ["Si", 0.3001, 0.6417, 0.7583], ["Si", 0.3696, 0.2257, 0.7537], ["Be", 0.6714, 0.0373, 0.8169], ["O", 0.3282, 0.4406, 0.9204], ["Si", 0.0238, 0.913, 0.8747], ["Be", 0.3653, 0.2185, 0.6744], ["O", 0.7879, 0.4563, 0.684], ["O", 0.3533, 0.6772, 0.7254], ["Si", 0.3216, 0.7723, 0.9438], ["O", 0.7288, 0.8305, 0.9622], ["O", 0.2388, 0.2497, 0.68], ["O", 0.6191, 0.1309, 0.9325], ["O", 0.3646, 0.7787, 0.7776], ["Be", 0.5386, 0.4475, 0.713], ["O", 0.5295, 0.6917, 0.813], ["O", 0.3203, 0.2727, 0.8812], ["Be", 0.3677, 0.7893, 0.7028], ["O", 0.2556, 0.5074, 0.6764], ["O", 0.7461, 0.015, 0.687], ["O", 0.4909, 0.3792, 0.7444], ["Si", 0.8108, 0.1798, 0.7605], ["O", 0.7802, 0.0757, 0.9044], ["Si", 0.0536, 0.9128, 0.7394], ["Be", 0.7662, 0.0151, 0.723], ["O", 0.5489, 0.0163, 0.8788], ["Be", 0.026, 0.4056, 0.8721], ["O", 0.4478, 0.7587, 0.8596], ["Si", 0.5275, 0.2077, 0.9385], ["Si", 0.7372, 0.1429, 0.8751], ["O", 0.3231, 0.1374, 0.6406], ["Si", 0.2953, 0.3697, 0.859], ["Be", 0.4672, 0.8108, 0.654], ["O", 0.1952, 0.8568, 0.6384], ["O", 0.2744, 0.0497, 0.6874], ["O", 0.7315, 0.0284, 0.8478], ["Be", 0.2024, 0.6133, 0.6615], ["O", 0.9815, 0.5233, 0.8666], ["O", 0.8111, 0.1019, 0.9611], ["O", 0.2117, 0.716, 0.687], ["O", 0.1219, 0.3089, 0.6391], ["O", 0.6489, 0.6704, 0.7673], ["O", 0.4004, 0.4316, 0.6397], ["Si", 0.4474, 0.9036, 0.8544], ["O", 0.842, 0.1979, 0.6412], ["O", 0.1654, 0.7093, 0.931], ["O", 0.6816, 0.3568, 0.9584], ["O", 0.6862, 0.7567, 0.86], ["O", 0.4369, 0.5055, 0.7109], ["O", 0.6505, 0.1864, 0.6776], ["Be", 0.0718, 0.1418, 0.744], ["O", 0.8711, 0.3413, 0.7545], ["O", 0.3299, 0.6381, 0.9594], ["O", 0.7592, 0.1201, 0.7919], ["O", 0.3748, 0.5407, 0.767], ["Be", 0.9417, 0.1363, 0.8903], ["O", 0.6389, 0.3438, 0.6372], ["O", 0.911, 0.7361, 0.8787], ["O", 0.4934, 0.7664, 0.683], ["Si", 0.5157, 0.5839, 0.7881], ["O", 0.5154, 0.3259, 0.687], ["Si", 0.8523, 0.5937, 0.7034], ["O", 0.9722, 0.5883, 0.7231], ["O", 0.7162, 0.5093, 0.8767], ["Be", 0.6623, 0.8333, 0.6897], ["O", 0.5325, 0.3281, 0.9157], ["Be", 0.1769, 0.391, 0.9059], ["Be", 0.1107, 0.7204, 0.7088], ["Be", 0.7281, 0.6667, 0.8826], ["Be", 0.6308, 0.3517, 0.8876], ["O", 0.3202, 0.8613, 0.9723], ["Be", 0.7781, 0.9229, 0.8597], ["Be", 0.2224, 0.0286, 0.7902], ["O", 0.5031, 0.4466, 0.8008], ["Si", 0.6833, 0.6748, 0.9471], ["Si", 0.1233, 0.1855, 0.9426], ["O", 0.7343, 0.7701, 0.6725], ["O", 0.4565, 0.1534, 0.9718], ["Si", 0.523, 0.6771, 0.8477], ["O", 0.9638, 0.5084, 0.9621], ["O", 0.7938, 0.6311, 0.9616], ["O", 0.9417, 0.7443, 0.688], ["O", 0.1097, 0.0104, 0.7675], ["Be", 0.527, 0.0546, 0.7304], ["O", 0.2401, 0.2598, 0.7444], ["O", 0.0542, 0.9719, 0.6611], ["Be", 0.4909, 0.0024, 0.9114], ["O", 0.046, 0.495, 0.6417], ["Si", 0.7058, 0.0915, 0.6626], ["O", 0.1587, 0.8612, 0.7273], ["O", 0.9124, 0.1231, 0.7446], ["O", 0.1195, 0.9605, 0.9023], ["O", 0.054, 0.0325, 0.7178], ["O", 0.5776, 0.9709, 0.6414], ["O", 0.4469, 0.5197, 0.8586], ["Si", 0.649, 0.3303, 0.6706], ["Be", 0.8464, 0.9858, 0.9554], ["O", 0.2654, 0.1826, 0.9361], ["O", 0.8518, 0.8973, 0.6292], ["Si", 0.2651, 0.384, 0.6599], ["O", 0.5254, 0.5667, 0.9614], ["O", 0.403, 0.1112, 0.7387], ["O", 0.0056, 0.0328, 0.9593], ["O", 0.3946, 0.0665, 0.9197], ["Si", 0.8799, 0.8037, 0.6584], ["Be", 0.2089, 0.9056, 0.8358], ["Be", 0.2567, 0.0625, 0.9149], ["O", 0.3467, 0.1873, 0.7877], ["Be", 0.8112, 0.4993, 0.949], ["O", 0.0754, 0.4477, 0.9145], ["O", 0.7001, 0.2685, 0.8783], ["O", 0.4511, 0.8557, 0.9242], ["Be", 0.1295, 0.0869, 0.689], ["O", 0.091, 0.9309, 0.8438], ["O", 0.1789, 0.4084, 0.8716], ["O", 0.9158, 0.2449, 0.8708]]}, "structure_after_r2scan": {"lattice_angstrom": [[9.567, 5.524, 0.0], [-9.567, 5.524, 0.0], [0.0, 0.0, 46.677]], "sites_fractional": [["Ga", 0.0059, 0.5076, 0.6032], ["Ga", 0.1686, 0.8345, 0.5997], ["Ga", 0.986, 0.9911, 0.6003], ["Ga", 0.1628, 0.3296, 0.5994], ["Ga", 0.3336, 0.6695, 0.6006], ["Ga", 0.3353, 0.1645, 0.6011], ["Ga", 0.4853, 0.4903, 0.6039], ["Ga", 0.6903, 0.8392, 0.602], ["Ga", 0.5086, 0.9947, 0.6014], ["Ga", 0.6646, 0.3373, 0.6], ["Ga", 0.8364, 0.666, 0.6011], ["Ga", 0.8325, 0.1707, 0.5993], ["N", 0.1671, 0.6687, 0.5867], ["N", 0.3428, 0.0003, 0.5877], ["N", 0.1626, 0.1599, 0.5887], ["N", 0.3277, 0.4995, 0.5872], ["N", 0.5111, 0.8312, 0.5881], ["N", 0.4946, 0.3331, 0.5871], ["N", 0.6607, 0.6581, 0.5896], ["N", 0.8332, 0.0104, 0.5845], ["N", 0.6646, 0.1682, 0.588], ["N", 0.8368, 0.4993, 0.5876], ["N", 0.0027, 0.835, 0.5859], ["N", 0.9987, 0.3363, 0.5872], ["Ga", 0.166, 0.6663, 0.5454], ["Ga", 0.3351, 0.0001, 0.5457], ["Ga", 0.1657, 0.165, 0.546], ["Ga", 0.3333, 0.5005, 0.5456], ["Ga", 0.502, 0.8331, 0.546], ["Ga", 0.4989, 0.3339, 0.5456], ["Ga", 0.665, 0.6649, 0.5467], ["Ga", 0.833, 0.0011, 0.5441], ["Ga", 0.6659, 0.1666, 0.5456], ["Ga", 0.8349, 0.5004, 0.5459], ["Ga", 0.0005, 0.8336, 0.5451], ["Ga", 0.9997, 0.3343, 0.5455], ["N", 0.0, 0.5, 0.5317], ["N", 0.1667, 0.8333, 0.5317], ["N", 0.0, 0.0, 0.5317], ["N", 0.1667, 0.3333, 0.5317], ["N", 0.3333, 0.6667, 0.5317], ["N", 0.3333, 0.1667, 0.5317], ["N", 0.5, 0.5, 0.5317], ["N", 0.6667, 0.8333, 0.5317], ["N", 0.5, 0.0, 0.5317], ["N", 0.6667, 0.3333, 0.5317], ["N", 0.8333, 0.6667, 0.5317], ["N", 0.8333, 0.1667, 0.5317], ["Ga", 0.0, 0.5, 0.4898], ["Ga", 0.1667, 0.8333, 0.4898], ["Ga", 0.0, 0.0, 0.4898], ["Ga", 0.1667, 0.3333, 0.4898], ["Ga", 0.3333, 0.6667, 0.4898], ["Ga", 0.3333, 0.1667, 0.4898], ["Ga", 0.5, 0.5, 0.4898], ["Ga", 0.6667, 0.8333, 0.4898], ["Ga", 0.5, 0.0, 0.4898], ["Ga", 0.6667, 0.3333, 0.4898], ["Ga", 0.8333, 0.6667, 0.4898], ["Ga", 0.8333, 0.1667, 0.4898], ["N", 0.1667, 0.6667, 0.4761], ["N", 0.3333, 1.0, 0.4761], ["N", 0.1667, 0.1667, 0.4761], ["N", 0.3333, 0.5, 0.4761], ["N", 0.5, 0.8333, 0.4761], ["N", 0.5, 0.3333, 0.4761], ["N", 0.6667, 0.6667, 0.4761], ["N", 0.8333, 1.0, 0.4761], ["N", 0.6667, 0.1667, 0.4761], ["N", 0.8333, 0.5, 0.4761], ["N", 0.0, 0.8333, 0.4761], ["N", 1.0, 0.3333, 0.4761], ["Ga", 0.1667, 0.6667, 0.4342], ["Ga", 0.3333, 1.0, 0.4342], ["Ga", 0.1667, 0.1667, 0.4342], ["Ga", 0.3333, 0.5, 0.4342], ["Ga", 0.5, 0.8333, 0.4342], ["Ga", 0.5, 0.3333, 0.4342], ["Ga", 0.6667, 0.6667, 0.4342], ["Ga", 0.8333, 1.0, 0.4342], ["Ga", 0.6667, 0.1667, 0.4342], ["Ga", 0.8333, 0.5, 0.4342], ["Ga", 0.0, 0.8333, 0.4342], ["Ga", 1.0, 0.3333, 0.4342], ["N", 0.0, 0.5, 0.4205], ["N", 0.1667, 0.8333, 0.4205], ["N", 0.0, 0.0, 0.4205], ["N", 0.1667, 0.3333, 0.4205], ["N", 0.3333, 0.6667, 0.4205], ["N", 0.3333, 0.1667, 0.4205], ["N", 0.5, 0.5, 0.4205], ["N", 0.6667, 0.8333, 0.4205], ["N", 0.5, 0.0, 0.4205], ["N", 0.6667, 0.3333, 0.4205], ["N", 0.8333, 0.6667, 0.4205], ["N", 0.8333, 0.1667, 0.4205], ["Ga", 0.0, 0.5, 0.3785], ["Ga", 0.1667, 0.8333, 0.3785], ["Ga", 0.0, 0.0, 0.3785], ["Ga", 0.1667, 0.3333, 0.3785], ["Ga", 0.3333, 0.6667, 0.3785], ["Ga", 0.3333, 0.1667, 0.3785], ["Ga", 0.5, 0.5, 0.3785], ["Ga", 0.6667, 0.8333, 0.3785], ["Ga", 0.5, 0.0, 0.3785], ["Ga", 0.6667, 0.3333, 0.3785], ["Ga", 0.8333, 0.6667, 0.3785], ["Ga", 0.8333, 0.1667, 0.3785], ["N", 0.1667, 0.6667, 0.3648], ["N", 0.3333, 1.0, 0.3648], ["N", 0.1667, 0.1667, 0.3648], ["N", 0.3333, 0.5, 0.3648], ["N", 0.5, 0.8333, 0.3648], ["N", 0.5, 0.3333, 0.3648], ["N", 0.6667, 0.6667, 0.3648], ["N", 0.8333, 1.0, 0.3648], ["N", 0.6667, 0.1667, 0.3648], ["N", 0.8333, 0.5, 0.3648], ["N", 0.0, 0.8333, 0.3648], ["N", 1.0, 0.3333, 0.3648], ["H", 0.3333, 1.0, 0.343], ["H", 0.1667, 0.1667, 0.343], ["H", 0.3333, 0.5, 0.343], ["H", 0.5, 0.8333, 0.343], ["H", 0.6667, 0.6667, 0.343], ["H", 0.6667, 0.1667, 0.343], ["H", 0.8333, 0.5, 0.343], ["H", 0.0, 0.8333, 0.343], ["H", 1.0, 0.3333, 0.343], ["Ga", 0.9944, 0.4969, 0.001], ["Ga", 0.1808, 0.8342, 0.0014], ["Ga", 0.0081, 0.0038, 0.0], ["Ga", 0.1646, 0.3312, 0.0019], ["Ga", 0.3343, 0.6667, 0.9999], ["Ga", 0.345, 0.1702, 0.0007], ["Ga", 0.5036, 0.5084, 0.001], ["Ga", 0.6713, 0.8361, 0.0015], ["Ga", 0.4818, 0.004, 0.9965], ["Ga", 0.6602, 0.3294, 0.9974], ["Ga", 0.8322, 0.6628, 0.0012], ["Ga", 0.8285, 0.1613, 0.999], ["N", 0.1649, 0.6604, 0.0141], ["N", 0.3292, 0.0026, 0.0172], ["N", 0.1741, 0.1665, 0.0136], ["N", 0.3334, 0.5007, 0.0138], ["N", 0.5028, 0.838, 0.0116], ["N", 0.5034, 0.3436, 0.0138], ["N", 0.6704, 0.6706, 0.0151], ["N", 0.8398, 0.001, 0.0142], ["N", 0.6618, 0.1625, 0.0118], ["N", 0.8286, 0.4963, 0.0144], ["N", 0.0056, 0.8323, 0.0109], ["N", 0.9942, 0.3297, 0.0135], ["Ga", 0.1664, 0.6654, 0.0558], ["Ga", 0.3338, 0.0007, 0.0571], ["Ga", 0.1685, 0.1662, 0.0556], ["Ga", 0.3337, 0.5004, 0.0557], ["Ga", 0.5005, 0.8352, 0.0545], ["Ga", 0.5012, 0.335, 0.0555], ["Ga", 0.6669, 0.667, 0.0563], ["Ga", 0.8343, 0.0007, 0.0557], ["Ga", 0.6653, 0.1659, 0.0542], ["Ga", 0.8319, 0.4986, 0.0556], ["Ga", 0.0012, 0.8334, 0.0549], ["Ga", 0.9982, 0.3325, 0.0554], ["N", 0.0, 0.5, 0.0694], ["N", 0.1667, 0.8333, 0.0694], ["N", 0.0, 0.0, 0.0694], ["N", 0.1667, 0.3333, 0.0694], ["N", 0.3333, 0.6667, 0.0694], ["N", 0.3333, 0.1667, 0.0694], ["N", 0.5, 0.5, 0.0694], ["N", 0.6667, 0.8333, 0.0694], ["N", 0.5, 0.0, 0.0694], ["N", 0.6667, 0.3333, 0.0694], ["N", 0.8333, 0.6667, 0.0694], ["N", 0.8333, 0.1667, 0.0694], ["Ga", 0.0, 0.5, 0.1113], ["Ga", 0.1667, 0.8333, 0.1113], ["Ga", 0.0, 0.0, 0.1113], ["Ga", 0.1667, 0.3333, 0.1113], ["Ga", 0.3333, 0.6667, 0.1113], ["Ga", 0.3333, 0.1667, 0.1113], ["Ga", 0.5, 0.5, 0.1113], ["Ga", 0.6667, 0.8333, 0.1113], ["Ga", 0.5, 0.0, 0.1113], ["Ga", 0.6667, 0.3333, 0.1113], ["Ga", 0.8333, 0.6667, 0.1113], ["Ga", 0.8333, 0.1667, 0.1113], ["N", 0.1667, 0.6667, 0.125], ["N", 0.3333, 1.0, 0.125], ["N", 0.1667, 0.1667, 0.125], ["N", 0.3333, 0.5, 0.125], ["N", 0.5, 0.8333, 0.125], ["N", 0.5, 0.3333, 0.125], ["N", 0.6667, 0.6667, 0.125], ["N", 0.8333, 1.0, 0.125], ["N", 0.6667, 0.1667, 0.125], ["N", 0.8333, 0.5, 0.125], ["N", 0.0, 0.8333, 0.125], ["N", 1.0, 0.3333, 0.125], ["Ga", 0.1667, 0.6667, 0.1669], ["Ga", 0.3333, 1.0, 0.1669], ["Ga", 0.1667, 0.1667, 0.1669], ["Ga", 0.3333, 0.5, 0.1669], ["Ga", 0.5, 0.8333, 0.1669], ["Ga", 0.5, 0.3333, 0.1669], ["Ga", 0.6667, 0.6667, 0.1669], ["Ga", 0.8333, 1.0, 0.1669], ["Ga", 0.6667, 0.1667, 0.1669], ["Ga", 0.8333, 0.5, 0.1669], ["Ga", 0.0, 0.8333, 0.1669], ["Ga", 1.0, 0.3333, 0.1669], ["N", 0.0, 0.5, 0.1806], ["N", 0.1667, 0.8333, 0.1806], ["N", 0.0, 0.0, 0.1806], ["N", 0.1667, 0.3333, 0.1806], ["N", 0.3333, 0.6667, 0.1806], ["N", 0.3333, 0.1667, 0.1806], ["N", 0.5, 0.5, 0.1806], ["N", 0.6667, 0.8333, 0.1806], ["N", 0.5, 0.0, 0.1806], ["N", 0.6667, 0.3333, 0.1806], ["N", 0.8333, 0.6667, 0.1806], ["N", 0.8333, 0.1667, 0.1806], ["Ga", 0.0, 0.5, 0.2226], ["Ga", 0.1667, 0.8333, 0.2226], ["Ga", 0.0, 0.0, 0.2226], ["Ga", 0.1667, 0.3333, 0.2226], ["Ga", 0.3333, 0.6667, 0.2226], ["Ga", 0.3333, 0.1667, 0.2226], ["Ga", 0.5, 0.5, 0.2226], ["Ga", 0.6667, 0.8333, 0.2226], ["Ga", 0.5, 0.0, 0.2226], ["Ga", 0.6667, 0.3333, 0.2226], ["Ga", 0.8333, 0.6667, 0.2226], ["Ga", 0.8333, 0.1667, 0.2226], ["N", 0.1667, 0.6667, 0.2363], ["N", 0.3333, 1.0, 0.2363], ["N", 0.1667, 0.1667, 0.2363], ["N", 0.3333, 0.5, 0.2363], ["N", 0.5, 0.8333, 0.2363], ["N", 0.5, 0.3333, 0.2363], ["N", 0.6667, 0.6667, 0.2363], ["N", 0.8333, 1.0, 0.2363], ["N", 0.6667, 0.1667, 0.2363], ["N", 0.8333, 0.5, 0.2363], ["N", 0.0, 0.8333, 0.2363], ["N", 1.0, 0.3333, 0.2363], ["H", 0.3333, 1.0, 0.2581], ["H", 0.1667, 0.1667, 0.2581], ["H", 0.3333, 0.5, 0.2581], ["H", 0.5, 0.8333, 0.2581], ["H", 0.6667, 0.6667, 0.2581], ["H", 0.6667, 0.1667, 0.2581], ["H", 0.8333, 0.5, 0.2581], ["H", 0.0, 0.8333, 0.2581], ["H", 1.0, 0.3333, 0.2581], ["O", 0.2541, 0.9234, 0.8044], ["Be", 0.307, 0.9823, 0.7166], ["Be", 0.7426, 0.117, 0.933], ["Si", 0.7313, 0.7252, 0.7393], ["O", 0.893, 0.5452, 0.917], ["O", 0.7041, 0.8415, 0.7241], ["O", 0.9189, 0.985, 0.8752], ["Be", 0.3678, 0.8826, 0.7991], ["Be", 0.9849, 0.483, 0.7476], ["O", 0.8943, 0.7859, 0.7464], ["O", 0.7051, 0.5847, 0.7191], ["O", 0.2559, 0.3028, 0.8283], ["O", 0.8768, 0.6827, 0.6383], ["O", 0.3327, 0.7043, 0.6385], ["Be", 0.3667, 0.3128, 0.8086], ["Si", 0.8838, 0.5735, 0.881], ["Be", 0.3851, 0.6014, 0.6998], ["O", 0.1474, 0.31, 0.9641], ["O", 0.0593, 0.2079, 0.9132], ["Be", 0.3824, 0.5427, 0.9445], ["Si", 0.0363, 0.5511, 0.9305], ["O", 0.5005, 0.9562, 0.8213], ["Be", 0.9959, 0.3372, 0.645], ["O", 0.669, 0.0797, 0.7386], ["O", 0.4194, 0.9399, 0.7114], ["O", 0.6842, 0.681, 0.9139], ["Si", 0.2059, 0.9831, 0.6556], ["O", 0.2894, 0.873, 0.8579], ["Be", 0.3654, 0.4285, 0.7407], ["Be", 0.3745, 0.3299, 0.9116], ["O", 0.1305, 0.542, 0.7592], ["Si", 0.2953, 0.639, 0.7588], ["Si", 0.3646, 0.2233, 0.7543], ["Be", 0.6667, 0.035, 0.8172], ["O", 0.3258, 0.4419, 0.9207], ["Si", 0.0215, 0.9136, 0.8752], ["Be", 0.3617, 0.2157, 0.6751], ["O", 0.7842, 0.454, 0.6849], ["O", 0.3486, 0.6738, 0.7259], ["Si", 0.3189, 0.7735, 0.9435], ["O", 0.7264, 0.8315, 0.962], ["O", 0.2354, 0.2472, 0.6803], ["O", 0.6156, 0.1302, 0.9328], ["O", 0.3605, 0.7769, 0.7777], ["Be", 0.5342, 0.4446, 0.7136], ["O", 0.5236, 0.6903, 0.8135], ["O", 0.3176, 0.2736, 0.8817], ["Be", 0.3632, 0.7866, 0.7034], ["O", 0.2519, 0.5052, 0.6767], ["O", 0.7417, 0.0137, 0.6874], ["O", 0.4867, 0.3763, 0.745], ["Si", 0.8053, 0.1781, 0.7608], ["O", 0.7777, 0.0767, 0.9044], ["Si", 0.0497, 0.9102, 0.7402], ["Be", 0.7598, 0.0122, 0.7235], ["O", 0.5457, 0.0185, 0.8788], ["Be", 0.022, 0.4028, 0.8699], ["O", 0.4484, 0.7603, 0.8606], ["Si", 0.5251, 0.2082, 0.9383], ["Si", 0.7342, 0.1432, 0.8751], ["O", 0.3203, 0.1349, 0.6408], ["Si", 0.2921, 0.3704, 0.8595], ["Be", 0.4639, 0.8094, 0.6544], ["O", 0.1928, 0.8552, 0.6385], ["O", 0.2709, 0.047, 0.6877], ["O", 0.7277, 0.0268, 0.848], ["Be", 0.1992, 0.6116, 0.6618], ["O", 0.9816, 0.5242, 0.8669], ["O", 0.8083, 0.1024, 0.961], ["O", 0.2071, 0.7129, 0.6873], ["O", 0.1202, 0.3076, 0.6392], ["O", 0.6439, 0.6689, 0.7679], ["O", 0.3976, 0.4303, 0.6399], ["Si", 0.4439, 0.9024, 0.8549], ["O", 0.84, 0.1957, 0.6414], ["O", 0.1629, 0.7108, 0.9308], ["O", 0.6811, 0.3582, 0.9584], ["O", 0.6849, 0.7557, 0.8598], ["O", 0.4324, 0.502, 0.7112], ["O", 0.6455, 0.1846, 0.6767], ["Be", 0.0662, 0.1421, 0.7436], ["O", 0.8644, 0.3393, 0.7545], ["O", 0.3287, 0.6405, 0.9593], ["O", 0.7547, 0.1181, 0.7923], ["O", 0.3702, 0.538, 0.7674], ["Be", 0.9388, 0.1356, 0.8902], ["O", 0.6385, 0.3498, 0.6375], ["O", 0.9095, 0.7366, 0.8791], ["O", 0.4891, 0.7644, 0.6835], ["Si", 0.5108, 0.5823, 0.7887], ["O", 0.5116, 0.3235, 0.6873], ["Si", 0.8477, 0.5921, 0.7042], ["O", 0.9677, 0.5865, 0.7237], ["O", 0.7149, 0.5099, 0.8767], ["Be", 0.6577, 0.8303, 0.69], ["O", 0.5307, 0.3303, 0.9161], ["Be", 0.1729, 0.3922, 0.9063], ["Be", 0.1079, 0.7162, 0.7097], ["Be", 0.7273, 0.668, 0.8825], ["Be", 0.6297, 0.3532, 0.8879], ["O", 0.3187, 0.8629, 0.9721], ["Be", 0.7754, 0.9222, 0.8597], ["Be", 0.2198, 0.0268, 0.7908], ["O", 0.4999, 0.4461, 0.8016], ["Si", 0.6814, 0.676, 0.947], ["Si", 0.1197, 0.1851, 0.9425], ["O", 0.7287, 0.7686, 0.672], ["O", 0.4561, 0.1539, 0.9718], ["Si", 0.5206, 0.6771, 0.8482], ["O", 0.9622, 0.5137, 0.9626], ["O", 0.7918, 0.6324, 0.9615], ["O", 0.9344, 0.7415, 0.6883], ["O", 0.1065, 0.0045, 0.7685], ["Be", 0.5198, 0.0504, 0.7315], ["O", 0.235, 0.2572, 0.7447], ["O", 0.0506, 0.9693, 0.6615], ["Be", 0.4879, 0.0036, 0.9112], ["O", 0.0434, 0.4928, 0.6418], ["Si", 0.7029, 0.0898, 0.6628], ["O", 0.1537, 0.8582, 0.7275], ["O", 0.9069, 0.1215, 0.7446], ["O", 0.115, 0.9613, 0.9032], ["O", 0.0502, 0.03, 0.7184], ["O", 0.5756, 0.9687, 0.6415], ["O", 0.4432, 0.5202, 0.8594], ["Si", 0.6458, 0.3301, 0.6708], ["Be", 0.8437, 0.9867, 0.9551], ["O", 0.2629, 0.1835, 0.9368], ["O", 0.85, 0.8966, 0.6293], ["Si", 0.2626, 0.382, 0.6604], ["O", 0.5238, 0.568, 0.9614], ["O", 0.3966, 0.1075, 0.7394], ["O", 0.0019, 0.0322, 0.9592], ["O", 0.3919, 0.0683, 0.9195], ["Si", 0.8761, 0.8016, 0.6588], ["Be", 0.2067, 0.9044, 0.8364], ["Be", 0.2539, 0.065, 0.915], ["O", 0.3421, 0.1866, 0.7884], ["Be", 0.8094, 0.5012, 0.949], ["O", 0.0738, 0.4459, 0.9171], ["O", 0.6984, 0.2693, 0.8789], ["O", 0.4479, 0.8564, 0.9237], ["Be", 0.1259, 0.0838, 0.6896], ["O", 0.0906, 0.9323, 0.8445], ["O", 0.1751, 0.4097, 0.872], ["O", 0.9127, 0.244, 0.8703]]}, "definitions": "The barrier for holes is the channel's valence edge less the insulator's, and that for electrons is the insulator's conduction edge less the channel's. By our own rule, the glass's valence edge passes over one filled level for every 20 anions, which in oxides usually puts it 0.2 to 0.7 eV under the highest, and with nitrogen can put it further. Its conduction edge passes over up to as many empty levels that are spread over fewer than ten atoms.", "run_times": ["r²SCAN and HSE06 on the channel's crystal (4 atoms): 11 s on 16 vCPUs (Intel Xeon).", "melt, quench and vibrations of the glass with PET-MAD, 6 runs (132 atoms): 2,958 to 4,995 s each on 4 vCPUs (AMD EPYC).", "r²SCAN relaxation of the glass in the DFT code, 6 runs (132 atoms): 100 to 735 s each on 16 vCPUs (AMD EPYC, Intel Xeon).", "levels of the glass in the DFT code, once with HSE06 and twice with dielectric-dependent PBE0, 6 runs (132 atoms): 166 to 368 s each on 16 vCPUs (AMD EPYC, Intel Xeon).", "melt and quench of the insulator on the channel with PET-MAD, 10 runs (314 atoms): 649 to 1,782 s each on 16 vCPUs (AMD EPYC, Intel Xeon).", "r²SCAN relaxation of the stack in the DFT code, 10 runs (404 atoms): 347 to 1,100 s each on 16 vCPUs (AMD EPYC, Intel Xeon)."]}